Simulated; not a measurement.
{"formula": "Mg3Ru2PtSn3", "space_group": "P-62m", "property": "Bader charges", "method": {"name": "r²SCAN, with Bader's analysis of the density", "program": "our DFT code", "known_error": "In our tests on over 100 crystals, our DFT code's and VASP's mean charges of an element differed by 0.01 e in the median, and by about 0.3 e at most, in perchlorates, where our DFT code's match a calculation with all the electrons."}, "notes": ["A Bader charge is not an oxidation state: in a salt it's usually smaller, and in an alloy it also counts how the atoms share the space.", "Our own script averages the atoms' charges, and gives any maximum of the density on a bond between two like atoms of a non-metal or metalloid to those atoms.", "Electrons between the atoms, as in an electride, count as an atom's unless the density has a maximum there.", "The values leave out spin–orbit coupling."], "structure": {"cell": {"a": 7.468, "c": 3.303}, "sites": [["Mg", "3f", 0.2738, 0, 0], ["Ru", "2c", "1/3", "2/3", 0], ["Pt", "1b", 0, 0, 0.5], ["Sn", "3g", 0.6167, 0, 0.5]], "relaxed_in": "r²SCAN", "starting_structure": "a calculated one from the Alexandria database"}, "values": {"mean_charges_e": {"Mg": 1.59, "Ru": -1.2, "Pt": -2.24, "Sn": -0.05}, "mean_basin_volumes_Å3": {"Mg": 5.6, "Ru": 23.2, "Pt": 29.0, "Sn": 22.4}}, "ground_state": {"method": "r²SCAN", "program": "our DFT code", "energy_above_hull_meV_per_atom": 80, "magnetic_order": "none"}, "run_times": {"this_property": ["Our DFT code, r²SCAN single point with Bader charges (9 atoms, 735 k-points): 29 s on 4 vCPUs (AMD EPYC)."]}}